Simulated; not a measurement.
{"formula": "MoSe2", "space_group": "R3m", "property": "core-level binding energy in X-ray photoemission", "of": {"line": "Se 3d5/2"}, "method": {"name": "HSE06 without the valence electrons' spin–orbit coupling, with a core electron taken out of one atom in a supercell of 48 atoms, and the valence electrons relaxed (ΔSCF)", "program": "dft", "known_error": "In our tests without moments, this calculation in HSE06 put 15 measured lines of elements past Ti too low by 0.4 to 2.8 eV, so only differences between one element's crystals should be set against measurements."}, "notes": ["The hole leaves the supercell charged. The DFT code adds 0.17 eV for its periodic images, with the electrons' permittivity of 6.9 to 16.1 that it gives in r²SCAN.", "Counted from the valence band's top, an energy tells as much of that top as of the atom's charge, and a spectrum that is counted from the Fermi level would lie higher.", "The sites of Se are numbered as the structure lists them, and a value without a site is the mean over its atoms.", "The energies are the calculation's own, with no measured line to set their scale. In the supercell, the DFT code's search for a lower state of the electrons was off. Satellites, vibrations and surfaces are left out."], "caution": "The crystal's structure or ground state is in some doubt; see the notes after the results.", "values": {"binding_energy_from_the_valence_band_top_eV": 53.26, "binding_energy_from_the_valence_band_top_by_site_eV": {"Se1": 53.24, "Se2": 53.27}, "counted_from": "the valence band's top"}, "structure": {"cell": {"a": 3.308, "c": 19.602}, "sites": [["Mo", "3a", 0, 0, 0], ["Se", "3a", 0, 0, 0.2489], ["Se", "3a", 0, 0, 0.4178]], "relaxed_in": "r²SCAN+rVV10", "starting_structure": "a calculated one from the Open Quantum Materials Database"}, "ground_state": {"method": "r²SCAN+rVV10", "program": "dft", "energy_above_hull_meV_per_atom": 0, "magnetic_order": "none"}, "notes_on_the_results": {"notes": ["The same calculation in plain r²SCAN gives a mean of 54.42 eV. Part of that difference is the core's own, and alike in all of the element's crystals.", "The remaining notes are on the crystal's structure and ground state.", "At its size, the gap in r²SCAN+rVV10 is typically 20 to 40% too narrow, by our tests, and can be under half the real one."]}, "run_times": {"this_property": ["HSE06 single point (3 atoms, 128 k-points): 10 s on 16 vCPUs (AMD EPYC).", "r²SCAN DFPT permittivity and Born charges with their ground state (3 atoms, 578 k-points, further k-points of its own for the field's response): 20 s on 4 vCPUs (AMD EPYC).", "pydefect, image-charge correction: 2 s on 4 vCPUs (AMD EPYC).", "HSE06 ΔSCF core-level binding energy from a ground state and a spin-polarised core-hole run, 2 runs (48 atoms, 2×2×2 k-mesh): 18 to 19 min each on 32 vCPUs (AMD EPYC).", "r²SCAN+rVV10 single point (3 atoms, 128 k-points): 4 s on 4 vCPUs (AMD EPYC).", "r²SCAN single point (3 atoms, 128 k-points): 3 s on 4 vCPUs (AMD EPYC).", "r²SCAN ΔSCF core-level binding energy from a ground state and a spin-polarised core-hole run, 2 runs (48 atoms, 2×2×2 k-mesh): 44 to 56 s each on 16 vCPUs (AMD EPYC).", "Together these used 20 vCPU-hours."]}}